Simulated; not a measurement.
{"material": "amorphous Zn₅₅In₁₆Sn₁₅Si₁₄ oxide", "nominal_atomic_percent": {"In": 6.75, "O": 57.81, "Si": 5.91, "Sn": 6.33, "Zn": 23.21}, "how_its_cells_were_made": "The learned potential PET-MAD-S 1.6 cooled 6 melts of about 99 atoms (starting temperature 2400 to 3000 K) at 54 to 66 K/ps, with its pressure corrected to DFT's, to 45% of their starting temperature, and then to 300 K in a few ps. VASP, in r²SCAN+rVV10 without spin, then relaxed each glass's atoms and volume at 0 K. Springs kept the hot anions from pairing. So fast a quench leaves more disorder than a real glass has, and the composition may really crystallise or unmix.", "cells": 6, "density": {"method": "The volume that VASP's r²SCAN+rVV10 gave after the learned potential's quench.", "known_error": "It was 4% from the measured density (root mean square) in 45 oxide glasses and dense films.", "g_per_cm3": 5.55}, "thermal_conductivity": {"method": "Calculated by the harmonic theory of Allen and Feldman, in r²SCAN+rVV10 without spin, by our plane-wave PAW DFT code. That relaxed each cell's atoms again at its volume, to 0.003 eV/Å, and found its force constants by perturbation theory, at 500 eV and Γ. They were interpolated to 4×4×4 wavevectors, with the long-ranged forces of the Born charges. A mode's diffusivity sums its couplings to the others by the heat flux, and we gave that sum's delta function a Gaussian's standard deviation of 1 to 1.1 meV, which is four spacings of the lower half of the modes. The modes have Bose–Einstein statistics, and the structure is frozen at every temperature. Anharmonicity, the long free paths of sound waves, any electrons' heat and a film's interfaces are left out.", "known_error": "It usually reads low, and it failed its check on films. For about 55 bulk oxide glasses at room temperature, it gave a median 0.8 of the measured value, and 0.65 to 1.1 for eight in ten. About a quarter of those were measured as diffusivities, which we multiplied by our own heat capacities. For 19 oxide and nitride films the median was 0.8 too, but that range was 0.5 to 1.6, and it predicted the changes between one laboratory's films no better than assuming none. In–Zn and In–Ga–Zn oxides read 0.45 to 0.75, and no oxide of Hf or Zr could be checked. Other temperatures are nearly unchecked, and the cold values can be much lower still, as Si₃N₄'s was at 100 K.", "numerical_tests": "In tests on three to fourteen oxide cells each, other k-points, a higher cutoff or HSE06 moved the value at 300 K by under 2%. Twice the atoms moved Al₂O₃'s by 2%, and SiO₂'s by −1 ± 8%. VASP's force constants, with our own sum, agreed within 3% in two cells.", "cautions": ["Some of these results are doubtful; see the notes after them."], "at_300_k_w_per_m_k": 0.713, "its_standard_error_over_the_cells": 0.01, "by_cell_at_300_k_w_per_m_k": {"1": 0.706, "2": 0.725, "3": 0.699, "4": 0.717, "5": 0.664, "6": 0.767}, "thermal_diffusivity_at_300_k_mm2_per_s": 0.281, "by_temperature_w_per_m_k": {"100 K": 0.42, "150 K": 0.541, "200 K": 0.621, "250 K": 0.676, "300 K": 0.713, "400 K": 0.759, "500 K": 0.784, "600 K": 0.799}, "notes_on_the_results": {"cautions": ["In cell 4, some interpolated modes away from Γ are imaginary, and are left out."]}}, "minimum_thermal_conductivity": {"method": "Cahill and Pohl's formula, for comparison, with the speeds of sound from Voigt's averages of VASP's r²SCAN+rVV10 elastic constants. For those a learned potential proposed how the ions follow a strain.", "known_error": "For about 75 oxides and nitrides, the value at 300 K was a median 1.0 times the measured one, and 0.7 to 1.6 for eight in ten. Such cells' Young's moduli average about a fifth under the measured ones, so the speeds are probably a tenth low.", "longitudinal_and_transverse_speeds_km_per_s": [5.14, 2.63], "at_300_k_w_per_m_k": 0.96, "at_high_temperature_w_per_m_k": 1.1}, "thermodynamics": {"method": "Our harmonic sums over the same r²SCAN+rVV10 modes of our DFT code, at constant volume.", "known_error": "They weren't checked against measurements. They leave out anharmonicity, expansion, the glass transition and the configurational entropy.", "heat_capacity_j_per_g_k": {"100 K": 0.206, "150 K": 0.296, "200 K": 0.366, "250 K": 0.418, "300 K": 0.456, "400 K": 0.507, "500 K": 0.536, "600 K": 0.554}, "vibrational_entropy_at_300_k_j_per_k_and_mole_of_atoms": 21.0, "zero_point_energy_mev_per_atom": 68.0}, "vibrations": {"method": "Our sums over the same harmonic r²SCAN+rVV10 modes and Allen–Feldman diffusivities of our DFT code, with the cells pooled. A participation ratio is 1 where all atoms share a mode's energy equally.", "known_error": "They weren't checked against measurements. In four cells of various glasses, VASP's wavenumbers agreed within about 5 cm⁻¹ (root mean square). So small a cell describes the lowest band poorly, and overstates a localised mode's participation ratio.", "columns": ["per cent of the modes", "their mean diffusivity in mm²/s", "per cent of the conductivity at 300 K", "their mean participation ratio at Γ", "per cent of the infrared intensity at Γ, by the Born charges of every cell"], "by_wavenumber_per_cm": {"0 to 100": [10.9, 0.504, 25.5, 0.26, 1.3], "100 to 200": [21.6, 0.357, 34.8, 0.34, 5.1], "200 to 300": [15.2, 0.245, 15.7, 0.37, 11.5], "300 to 400": [11.7, 0.173, 7.5, 0.26, 15.1], "400 to 500": [12.4, 0.193, 7.7, 0.24, 21.4], "500 to 600": [11.9, 0.192, 6.3, 0.24, 14.9], "600 to 700": [7.1, 0.112, 1.8, 0.11, 6.1], "700 to 800": [1.6, 0.035, 0.1, 0.04, 2.4], "800 to 900": [3.3, 0.041, 0.2, 0.05, 7.7], "900 to 1000": [3.4, 0.094, 0.3, 0.07, 11.8], "1000 to 1100": [0.8, 0.086, 0.1, 0.05, 2.7]}}, "dielectric_response": {"method": "Perturbation theory in r²SCAN+rVV10 by our DFT code, on a shifted 2×2×2 mesh, with the ions' part from the harmonic modes at Γ. One soft mode can dominate that part in a cell, so these are medians over every cell.", "known_error": "These weren't themselves checked against measurements. In 356 oxide cells both constants were a median 2% above those of a method in VASP, whose static constant erred by about 25% against measured oxides. That one was 1.6 to 1.8 times too high for five of nine films with much La or Zr, and only 0.4 to 0.6 of the four highest measured constants, those of Nb₂O₅, SrTa₂O₆, LaLuO₃ and a bismuth borate.", "electronic_dielectric_constant": 3.82, "static_dielectric_constant": 12.5, "mean_born_charges_e": {"In": 3.22, "O": -1.99, "Si": 3.2, "Sn": 3.91, "Zn": 2.13}}, "run_times": ["r²SCAN+rVV10 relaxation, perturbation theory with a field and Allen–Feldman sums in our DFT code, 6 runs (97 to 102 atoms): 505 to 620 s each on 16 vCPUs (AMD EPYC)."]}